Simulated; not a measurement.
{"series": "Ions by the loss of O from Ge(O)X, in the gas", "what_changes": "the ligand X", "about": "These values are gathered from the members' own records, and the series may have further members that aren't given here. A pair of members is compared in the methods that have both. The methods disagree on it if two put it in opposite orders, each by more than any stated margin, and it's otherwise too close to tell if one is within that margin. Signs are counted likewise. A percentage is null where the mean size is within the margin. Agreement between methods doesn't show that they're right.", "quantities": [{"quantity": "the threshold at 0 K of dissociative attachment, with the electron on what is lost, in eV", "methods_and_checks": ["A threshold is the least energy that an electron has to bring for the parts at rest, with no barrier or resonance calculated, and a negative one means that the step gives out energy. Single points in PySCF, in a triple-zeta basis with diffuse functions (quadruple zeta for CCSD(T)), on ωB97X-D3(BJ) structures, with a shared spin–orbit shift and, unless the value is vertical, zero-point energy. A member may never have been made. Each ion has the lowest form that any start reached. Other isomers weren't searched for, and may lie lower. Thresholds of attachment aren't checked against measurements."], "members": [{"member": "e⁻ + Ge(O)H → GeH + O⁻ (X = H)", "ωB97M-V": 2.95, "PBE0-D3(BJ)": 3.1, "r²SCAN-D4": 3.31, "B2GP-PLYP-D3(BJ)": 3.09, "CCSD(T)": 3.18}, {"member": "e⁻ + Ge(O)Me → GeMe + O⁻ (X = Me)", "ωB97M-V": 3.06, "PBE0-D3(BJ)": 3.19, "r²SCAN-D4": 3.39, "B2GP-PLYP-D3(BJ)": 3.26, "CCSD(T)": 3.3}, {"member": "e⁻ + GeOF → GeF + O⁻ (X = F)", "ωB97M-V": 2.47, "PBE0-D3(BJ)": 2.61, "r²SCAN-D4": 2.78, "B2GP-PLYP-D3(BJ)": 2.45, "CCSD(T)": 2.64}, {"member": "e⁻ + GeOCl → GeCl + O⁻ (X = Cl)", "ωB97M-V": 2.47, "PBE0-D3(BJ)": 2.61, "r²SCAN-D4": 2.8, "B2GP-PLYP-D3(BJ)": 2.49, "CCSD(T)": 2.67}, {"member": "e⁻ + GeOBr → GeBr + O⁻ (X = Br)", "ωB97M-V": 2.5, "PBE0-D3(BJ)": 2.64, "r²SCAN-D4": 2.83, "B2GP-PLYP-D3(BJ)": 2.55, "CCSD(T)": 2.72}, {"member": "e⁻ + GeOI → GeI + O⁻ (X = I)", "ωB97M-V": 2.58, "PBE0-D3(BJ)": 2.7, "r²SCAN-D4": 2.89, "B2GP-PLYP-D3(BJ)": 2.69, "CCSD(T)": 2.82}, {"member": "e⁻ + GeO(OH) → Ge(OH) + O⁻ (X = OH, hydroxo)", "ωB97M-V": 2.56, "PBE0-D3(BJ)": 2.7, "r²SCAN-D4": 2.85, "B2GP-PLYP-D3(BJ)": 2.56, "CCSD(T)": 2.73}], "agreement": {"margin": 0.05, "all methods": {"on_each_member's_sign": {"agree": 7, "disagree": 0}, "on_each_pair's_order": {"agree": 15, "disagree": 0, "too_close_to_tell": 6}}, "PBE0-D3(BJ) against ωB97M-V": {"on_each_member's_sign": {"agree": 7, "disagree": 0}, "on_each_pair's_order": {"agree": 17, "disagree": 0, "too_close_to_tell": 4}, "mean_difference": 0.137, "mean_absolute_difference_as_percent_of_the_mean_size": 5.2, "mean_absolute_difference_in_changes_between_members_as_percent_of_their_mean_size": 3.9}, "r²SCAN-D4 against ωB97M-V": {"on_each_member's_sign": {"agree": 7, "disagree": 0}, "on_each_pair's_order": {"agree": 15, "disagree": 0, "too_close_to_tell": 6}, "mean_difference": 0.323, "mean_absolute_difference_as_percent_of_the_mean_size": 12.2, "mean_absolute_difference_in_changes_between_members_as_percent_of_their_mean_size": 9.6}, "B2GP-PLYP-D3(BJ) against ωB97M-V": {"on_each_member's_sign": {"agree": 7, "disagree": 0}, "on_each_pair's_order": {"agree": 16, "disagree": 0, "too_close_to_tell": 5}, "mean_difference": 0.0714, "mean_absolute_difference_as_percent_of_the_mean_size": 2.9, "mean_absolute_difference_in_changes_between_members_as_percent_of_their_mean_size": 36.7}, "CCSD(T) against ωB97M-V": {"on_each_member's_sign": {"agree": 7, "disagree": 0}, "on_each_pair's_order": {"agree": 16, "disagree": 0, "too_close_to_tell": 5}, "mean_difference": 0.21, "mean_absolute_difference_as_percent_of_the_mean_size": 7.9, "mean_absolute_difference_in_changes_between_members_as_percent_of_their_mean_size": 13.5}}}, {"quantity": "the threshold at 0 K of dissociative ionisation, in eV", "methods_and_checks": ["A threshold is the least energy that an electron has to bring for the parts at rest, with no barrier or resonance calculated, and a negative one means that the step gives out energy. Single points in PySCF, in a triple-zeta basis with diffuse functions (quadruple zeta for CCSD(T)), on ωB97X-D3(BJ) structures, with a shared spin–orbit shift and, unless the value is vertical, zero-point energy. A member may never have been made. Each ion has the lowest form that any start reached. Other isomers weren't searched for, and may lie lower. The check that follows covers only the members that are marked as within it. On 16 measured thresholds of dissociative ionisation (of halomethanes, three hydrides and three carbonyls), ωB97M-V is off by a mean of 0.25 eV (2.1%), which passes the limit of 3% that was set beforehand, as do its trends."], "members": [{"member": "e⁻ + Ge(O)H → GeH⁺ + O + 2 e⁻ (X = H)", "ωB97M-V": 12.11, "PBE0-D3(BJ)": 12.31, "r²SCAN-D4": 12.79, "B2GP-PLYP-D3(BJ)": 12.19, "CCSD(T)": 12.34}, {"member": "e⁻ + Ge(O)Me → GeMe⁺ + O + 2 e⁻ (X = Me)", "ωB97M-V": 11.43, "PBE0-D3(BJ)": 11.58, "r²SCAN-D4": 12.0, "B2GP-PLYP-D3(BJ)": 11.59, "CCSD(T)": 11.7}, {"member": "e⁻ + GeOF → GeF⁺ + O + 2 e⁻ (X = F)", "ωB97M-V": 11.37, "PBE0-D3(BJ)": 11.54, "r²SCAN-D4": 11.91, "B2GP-PLYP-D3(BJ)": 11.3, "CCSD(T)": 11.53}, {"member": "e⁻ + GeOCl → GeCl⁺ + O + 2 e⁻ (X = Cl)", "ωB97M-V": 11.25, "PBE0-D3(BJ)": 11.4, "r²SCAN-D4": 11.77, "B2GP-PLYP-D3(BJ)": 11.2, "CCSD(T)": 11.44}, {"member": "e⁻ + GeOBr → GeBr⁺ + O + 2 e⁻ (X = Br)", "ωB97M-V": 11.23, "PBE0-D3(BJ)": 11.35, "r²SCAN-D4": 11.72, "B2GP-PLYP-D3(BJ)": 11.19, "CCSD(T)": 11.42}, {"member": "e⁻ + GeOI → GeI⁺ + O + 2 e⁻ (X = I)", "ωB97M-V": 11.25, "PBE0-D3(BJ)": 11.31, "r²SCAN-D4": 11.68, "B2GP-PLYP-D3(BJ)": 11.21, "CCSD(T)": 11.39}, {"member": "e⁻ + GeO(OH) → Ge(OH)⁺ + O + 2 e⁻ (X = OH, hydroxo)", "ωB97M-V": 10.8, "PBE0-D3(BJ)": 10.98, "r²SCAN-D4": 11.31, "B2GP-PLYP-D3(BJ)": 10.75, "CCSD(T)": 10.99}], "agreement": {"margin": 0.05, "all methods": {"on_each_member's_sign": {"agree": 7, "disagree": 0}, "on_each_pair's_order": {"agree": 17, "disagree": 0, "too_close_to_tell": 4}}, "PBE0-D3(BJ) against ωB97M-V": {"on_each_member's_sign": {"agree": 7, "disagree": 0}, "on_each_pair's_order": {"agree": 17, "disagree": 0, "too_close_to_tell": 4}, "mean_difference": 0.147, "mean_absolute_difference_as_percent_of_the_mean_size": 1.3, "mean_absolute_difference_in_changes_between_members_as_percent_of_their_mean_size": 12.6}, "r²SCAN-D4 against ωB97M-V": {"on_each_member's_sign": {"agree": 7, "disagree": 0}, "on_each_pair's_order": {"agree": 18, "disagree": 0, "too_close_to_tell": 3}, "mean_difference": 0.534, "mean_absolute_difference_as_percent_of_the_mean_size": 4.7, "mean_absolute_difference_in_changes_between_members_as_percent_of_their_mean_size": 21.1}, "B2GP-PLYP-D3(BJ) against ωB97M-V": {"on_each_member's_sign": {"agree": 7, "disagree": 0}, "on_each_pair's_order": {"agree": 18, "disagree": 0, "too_close_to_tell": 3}, "mean_difference": -0.00143, "mean_absolute_difference_as_percent_of_the_mean_size": 0.6, "mean_absolute_difference_in_changes_between_members_as_percent_of_their_mean_size": 21.6}, "CCSD(T) against ωB97M-V": {"on_each_member's_sign": {"agree": 7, "disagree": 0}, "on_each_pair's_order": {"agree": 18, "disagree": 0, "too_close_to_tell": 3}, "mean_difference": 0.196, "mean_absolute_difference_as_percent_of_the_mean_size": 1.7, "mean_absolute_difference_in_changes_between_members_as_percent_of_their_mean_size": 11.9}}}, {"quantity": "the threshold at 0 K of dissociative attachment, with the electron on what remains, in eV", "methods_and_checks": ["A threshold is the least energy that an electron has to bring for the parts at rest, with no barrier or resonance calculated, and a negative one means that the step gives out energy. Single points in PySCF, in a triple-zeta basis with diffuse functions (quadruple zeta for CCSD(T)), on ωB97X-D3(BJ) structures, with a shared spin–orbit shift and, unless the value is vertical, zero-point energy. A member may never have been made. Each ion has the lowest form that any start reached. Other isomers weren't searched for, and may lie lower. Thresholds of attachment aren't checked against measurements."], "members": [{"member": "e⁻ + Ge(O)H → GeH⁻ + O (X = H)", "ωB97M-V": 3.36, "PBE0-D3(BJ)": 3.25, "r²SCAN-D4": 3.45, "B2GP-PLYP-D3(BJ)": 3.38, "CCSD(T)": 3.41}, {"member": "e⁻ + Ge(O)Me → GeMe⁻ + O (X = Me)", "ωB97M-V": 3.82, "PBE0-D3(BJ)": 3.71, "r²SCAN-D4": 3.91, "B2GP-PLYP-D3(BJ)": 3.89, "CCSD(T)": 3.86}, {"member": "e⁻ + GeOF → GeF⁻ + O (X = F)", "ωB97M-V": 3.03, "PBE0-D3(BJ)": 2.93, "r²SCAN-D4": 3.15, "B2GP-PLYP-D3(BJ)": 2.9, "CCSD(T)": 3.06}, {"member": "e⁻ + GeOCl → GeCl⁻ + O (X = Cl)", "ωB97M-V": 2.71, "PBE0-D3(BJ)": 2.65, "r²SCAN-D4": 2.89, "B2GP-PLYP-D3(BJ)": 2.62, "CCSD(T)": 2.77}, {"member": "e⁻ + GeOBr → GeBr⁻ + O (X = Br)", "ωB97M-V": 2.66, "PBE0-D3(BJ)": 2.6, "r²SCAN-D4": 2.85, "B2GP-PLYP-D3(BJ)": 2.61, "CCSD(T)": 2.72}, {"member": "e⁻ + GeOI → GeI⁻ + O (X = I)", "ωB97M-V": 2.59, "PBE0-D3(BJ)": 2.54, "r²SCAN-D4": 2.79, "B2GP-PLYP-D3(BJ)": 2.63, "CCSD(T)": 2.69}, {"member": "e⁻ + GeO(OH) → Ge(OH)⁻ + O (X = OH, hydroxo)", "ωB97M-V": 3.5, "PBE0-D3(BJ)": 3.4, "r²SCAN-D4": 3.6, "B2GP-PLYP-D3(BJ)": 3.39, "CCSD(T)": 3.51}], "agreement": {"margin": 0.05, "all methods": {"on_each_member's_sign": {"agree": 7, "disagree": 0}, "on_each_pair's_order": {"agree": 17, "disagree": 0, "too_close_to_tell": 4}}, "PBE0-D3(BJ) against ωB97M-V": {"on_each_member's_sign": {"agree": 7, "disagree": 0}, "on_each_pair's_order": {"agree": 20, "disagree": 0, "too_close_to_tell": 1}, "mean_difference": -0.0843, "mean_absolute_difference_as_percent_of_the_mean_size": 2.7, "mean_absolute_difference_in_changes_between_members_as_percent_of_their_mean_size": 5.3}, "r²SCAN-D4 against ωB97M-V": {"on_each_member's_sign": {"agree": 7, "disagree": 0}, "on_each_pair's_order": {"agree": 20, "disagree": 0, "too_close_to_tell": 1}, "mean_difference": 0.139, "mean_absolute_difference_as_percent_of_the_mean_size": 4.5, "mean_absolute_difference_in_changes_between_members_as_percent_of_their_mean_size": 10.1}, "B2GP-PLYP-D3(BJ) against ωB97M-V": {"on_each_member's_sign": {"agree": 7, "disagree": 0}, "on_each_pair's_order": {"agree": 17, "disagree": 0, "too_close_to_tell": 4}, "mean_difference": -0.0357, "mean_absolute_difference_as_percent_of_the_mean_size": 2.4, "mean_absolute_difference_in_changes_between_members_as_percent_of_their_mean_size": 16.8}, "CCSD(T) against ωB97M-V": {"on_each_member's_sign": {"agree": 7, "disagree": 0}, "on_each_pair's_order": {"agree": 19, "disagree": 0, "too_close_to_tell": 2}, "mean_difference": 0.05, "mean_absolute_difference_as_percent_of_the_mean_size": 1.6, "mean_absolute_difference_in_changes_between_members_as_percent_of_their_mean_size": 5.8}}}]}